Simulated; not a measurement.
{"material": "amorphous Ge₀.₉Si₀.₁O₂ on Ge", "family": "amorphous insulators on silicon, germanium and other cubic channels", "design": {"channel": "Ge", "host": "Ge", "guest": "Si", "share": 0.1, "nitrogen": 0}, "what": "one periodic stack of amorphous Ge₀.₉Si₀.₁O₂ and Ge(001), with two interfaces", "formula": "Ge130O110Si5", "method": "A stack is periodic, with two abrupt interfaces on Ge(001), and has no native oxide, interlayer, hydrogen or fixed charge. The insulator has just enough extra anions to take the electrons of the faces' cut bonds. The insulator was melted and quenched between the faces by the learned potential PET-MAD, with every mass set to 25 u, under restraints that keep the channel whole, its back bonds free of anions, the anions apart and the film unpolarised. Then r²SCAN relaxed it for up to about eight steps at one k-point, with the channel's inner planes held, and lined up the two sides by the potentials at their atoms. The insulator's edges are medians over 6 cells of the glass alone, which PET-MAD quenched and r²SCAN relaxed. They are from PBE0 with 1/ε∞ of exact exchange, in one snapshot of PET-MAD's zero-point and 300 K vibrations. The channel's edges are HSE06's at r²SCAN's lattice, with the valence edge raised as spin–orbit coupling raises r²SCAN's. The code is our DFT code, but for the channel's lattice and spin–orbit shift and the glass's ε∞, which are VASP's.", "check_against_measurements": {"summary": "This method failed its check, against internal photoemission from one group on 12 channels and photoemission from seven groups on silicon. Between channels, a change in the insulator's conduction edge over the channel's valence edge was 0.68 eV off (root mean square), where 0.5 was allowed and predicting no change gives 0.70. A change of insulator was 0.69 eV off for electrons, against 0.64, and 0.87 for holes, against 0.92. Without silica, both were about twice as far off as predicting no change. Against internal photoemission, the conduction edges of insulators other than silica lay 0.5 eV too low on silicon, on average, and 0.5 eV too high on germanium. Barriers for holes were 0.7 eV too high on average, and Al₂O₃'s and HfO₂'s on silicon 0.9 to 2.3 eV too high. Nine of the alloy channels weren't compared, SiGe among them. The channel's gap, which the barrier for electrons subtracts, is unchecked, as are the density, the permittivity and the bonds.", "properties": {}}, "caveats": ["The potential feels no long-range field, and it sets where the ions near the interface end up, and so the interface's dipole. Melting eight pairs again in r²SCAN moved their mean barriers by up to 0.7 eV, and the standard errors leave that out.", "A stack has a gap if r²SCAN gives it over 0.3 eV at its one k-point. The others are averaged in, and the mean is unsound if they are the majority.", "By our own rule, a cell is partly crystallised if its cations' strongest Bragg peak is over half a perfect crystal's. Glassy ones have 0.15 to 0.4 of it, and some lie between.", "The hybrid's gaps of these glasses can miss those of real films by about 2 eV either way. Silica's is 9.9 eV against a measured 8.9 (Afanas'ev and Stesmans, 2000)."], "this_stack": {"electron_barrier_ev": 2.483, "hole_barrier_ev": 4.16, "r2scan_gap_at_one_k_point_ev": 0.769}, "mean_of_all_stacks": {"electron_barrier_ev": 1.56, "hole_barrier_ev": 5.084, "percent_with_a_gap": 50.0}, "partly_crystallised": false, "strongest_bragg_peak_of_the_cations": 0.172, "mean_atom_of_the_channel_faces": {"bonds_to_insulator_anions": 2.0, "bonds_to_insulator_cations": 0.125, "bonds_along_the_face": 0.0, "share_with_under_four_bonds": 0.0}, "largest_force_left_ev_angstrom": 0.084, "quench_ps": 14.7, "structure_from_learned_potential": {"lattice_angstrom": [[11.361, 0.0, 0.0], [0.0, 11.361, 0.0], [0.0, 0.0, 35.785]], "sites_fractional": [["Ge", 0.0518, 0.0535, 0.3999], ["Ge", 0.2579, 0.2643, 0.3907], ["Ge", 0.0239, 0.5465, 0.395], ["Ge", 0.2368, 0.7438, 0.3972], ["Ge", 0.5257, 0.0262, 0.4038], ["Ge", 0.744, 0.2414, 0.3892], ["Ge", 0.4665, 0.4688, 0.4075], ["Ge", 0.7691, 0.7596, 0.3954], ["Ge", 0.1249, 0.3916, 0.3569], ["Ge", 0.3896, 0.131, 0.3582], ["Ge", 0.1337, 0.8903, 0.3593], ["Ge", 0.3809, 0.623, 0.3628], ["Ge", 0.6191, 0.3913, 0.3603], ["Ge", 0.8896, 0.1243, 0.3561], ["Ge", 0.6307, 0.885, 0.3612], ["Ge", 0.8884, 0.6444, 0.3529], ["Ge", 0.0049, 0.2586, 0.3176], ["Ge", 0.2605, 0.0061, 0.3187], ["Ge", 0.0127, 0.7669, 0.3162], ["Ge", 0.2568, 0.5079, 0.3182], ["Ge", 0.5088, 0.2578, 0.318], ["Ge", 0.7547, 0.0012, 0.3182], ["Ge", 0.5037, 0.7526, 0.3215], ["Ge", 0.7551, 0.5073, 0.3192], ["Ge", 0.125, 0.125, 0.2778], ["Ge", 0.375, 0.375, 0.2778], ["Ge", 0.125, 0.625, 0.2778], ["Ge", 0.375, 0.875, 0.2778], ["Ge", 0.625, 0.125, 0.2778], ["Ge", 0.875, 0.375, 0.2778], ["Ge", 0.625, 0.625, 0.2778], ["Ge", 0.875, 0.875, 0.2778], ["Ge", 0.0, 0.0, 0.2381], ["Ge", 0.25, 0.25, 0.2381], ["Ge", 0.0, 0.5, 0.2381], ["Ge", 0.25, 0.75, 0.2381], ["Ge", 0.5, 0.0, 0.2381], ["Ge", 0.75, 0.25, 0.2381], ["Ge", 0.5, 0.5, 0.2381], ["Ge", 0.75, 0.75, 0.2381], ["Ge", 0.125, 0.375, 0.1984], ["Ge", 0.375, 0.125, 0.1984], ["Ge", 0.125, 0.875, 0.1984], ["Ge", 0.375, 0.625, 0.1984], ["Ge", 0.625, 0.375, 0.1984], ["Ge", 0.875, 0.125, 0.1984], ["Ge", 0.625, 0.875, 0.1984], ["Ge", 0.875, 0.625, 0.1984], ["Ge", 0.0, 0.25, 0.1587], ["Ge", 0.25, 0.0, 0.1587], ["Ge", 0.0, 0.75, 0.1587], ["Ge", 0.25, 0.5, 0.1587], ["Ge", 0.5, 0.25, 0.1587], ["Ge", 0.75, 0.0, 0.1587], ["Ge", 0.5, 0.75, 0.1587], ["Ge", 0.75, 0.5, 0.1587], ["Ge", 0.125, 0.125, 0.1191], ["Ge", 0.375, 0.375, 0.1191], ["Ge", 0.125, 0.625, 0.1191], ["Ge", 0.375, 0.875, 0.1191], ["Ge", 0.625, 0.125, 0.1191], ["Ge", 0.875, 0.375, 0.1191], ["Ge", 0.625, 0.625, 0.1191], ["Ge", 0.875, 0.875, 0.1191], ["Ge", 0.9967, 0.0052, 0.0809], ["Ge", 0.249, 0.247, 0.0774], ["Ge", 0.007, 0.4958, 0.0785], ["Ge", 0.2577, 0.7413, 0.0803], ["Ge", 0.5064, 0.994, 0.0789], ["Ge", 0.752, 0.2434, 0.0777], ["Ge", 0.5048, 0.4941, 0.0777], ["Ge", 0.7496, 0.7479, 0.0778], ["Ge", 0.1245, 0.3702, 0.0353], ["Ge", 0.3781, 0.1138, 0.0401], ["Ge", 0.1233, 0.871, 0.0488], ["Ge", 0.3792, 0.6182, 0.0377], ["Ge", 0.6241, 0.3612, 0.037], ["Ge", 0.8751, 0.1162, 0.0369], ["Ge", 0.6262, 0.8726, 0.0359], ["Ge", 0.8852, 0.6242, 0.0406], ["Ge", 0.9761, 0.2636, 0.9973], ["Ge", 0.2551, 0.9683, 0.0066], ["Ge", 0.0042, 0.7659, 0.0043], ["Ge", 0.2763, 0.4757, 0.9966], ["Ge", 0.4754, 0.2453, 0.9963], ["Ge", 0.7839, 0.9626, 0.9963], ["Ge", 0.4815, 0.7609, 0.9957], ["Ge", 0.7711, 0.483, 0.0055], ["O", 0.9293, 0.9208, 0.907], ["Ge", 0.7343, 0.1709, 0.4622], ["Ge", 0.2557, 0.4797, 0.5627], ["O", 0.7792, 0.7221, 0.5638], ["O", 0.1799, 0.96, 0.9623], ["O", 0.2594, 0.6261, 0.546], ["O", 0.2058, 0.4689, 0.6092], ["Ge", 0.3319, 0.723, 0.8748], ["O", 0.1588, 0.1614, 0.4133], ["Ge", 0.3146, 0.8694, 0.7989], ["O", 0.474, 0.9565, 0.9382], ["O", 0.8679, 0.3724, 0.9891], ["O", 0.1692, 0.8259, 0.5122], ["Ge", 0.7924, 0.0047, 0.9046], ["Ge", 0.6418, 0.4828, 0.8451], ["O", 0.148, 0.3987, 0.8285], ["Ge", 0.5412, 0.4864, 0.5711], ["O", 0.6765, 0.8992, 0.8918], ["O", 0.6182, 0.5497, 0.752], ["Ge", 0.6544, 0.5185, 0.6507], ["O", 0.8505, 0.8253, 0.4324], ["O", 0.0051, 0.7286, 0.7608], ["Ge", 0.5152, 0.9237, 0.74], ["Ge", 0.6448, 0.7488, 0.5405], ["O", 0.8089, 0.2296, 0.6367], ["Ge", 0.9578, 0.942, 0.8583], ["O", 0.4654, 0.3596, 0.7571], ["O", 0.2488, 0.7902, 0.911], ["Ge", 0.4242, 0.8278, 0.4585], ["O", 0.28, 0.7559, 0.8305], ["Ge", 0.3434, 0.3245, 0.7288], ["O", 0.59, 0.8329, 0.7085], ["O", 0.4259, 0.3873, 0.8975], ["O", 0.8936, 0.8085, 0.6312], ["O", 0.5485, 0.739, 0.9521], ["O", 0.1501, 0.3867, 0.5397], ["O", 0.3153, 0.0333, 0.6396], ["Si", 0.3077, 0.4597, 0.9063], ["O", 0.3639, 0.5871, 0.7643], ["O", 0.7701, 0.029, 0.4745], ["O", 0.3225, 0.8593, 0.5775], ["Ge", 0.8926, 0.8109, 0.7816], ["O", 0.1981, 0.3725, 0.8983], ["Ge", 0.0373, 0.7775, 0.6169], ["O", 0.5119, 0.5226, 0.822], ["O", 0.4175, 0.8081, 0.6487], ["O", 0.4004, 0.9908, 0.7162], ["O", 0.6646, 0.409, 0.5549], ["O", 0.9733, 0.502, 0.5786], ["O", 0.6465, 0.7968, 0.6286], ["O", 0.8632, 0.9496, 0.7615], ["O", 0.3286, 0.8266, 0.9847], ["Ge", 0.7272, 0.4605, 0.9236], ["Ge", 0.1214, 0.79, 0.7366], ["Ge", 0.0849, 0.9752, 0.6703], ["O", 0.9414, 0.4163, 0.5], ["O", 0.6298, 0.3425, 0.9345], ["O", 0.8205, 0.2593, 0.4325], ["O", 0.9274, 0.8874, 0.5086], ["Ge", 0.5551, 0.8448, 0.9147], ["O", 0.9724, 0.062, 0.6538], ["O", 0.8636, 0.4061, 0.9096], ["Ge", 0.6268, 0.6284, 0.4578], ["O", 0.2893, 0.0466, 0.8972], ["Ge", 0.6467, 0.0122, 0.5833], ["O", 0.7763, 0.5862, 0.6292], ["O", 0.9166, 0.2716, 0.7051], ["O", 0.0122, 0.2313, 0.9508], ["Ge", 0.895, 0.5433, 0.4774], ["O", 0.7314, 0.5509, 0.9631], ["O", 0.8973, 0.8604, 0.9856], ["O", 0.9876, 0.6552, 0.4943], ["O", 0.4503, 0.8464, 0.777], ["O", 0.4021, 0.4301, 0.5579], ["Ge", 0.0587, 0.5062, 0.6198], ["O", 0.6349, 0.1444, 0.4195], ["O", 0.004, 0.0163, 0.4451], ["Ge", 0.0263, 0.7757, 0.5215], ["O", 0.1295, 0.8915, 0.6307], ["Ge", 0.7762, 0.7307, 0.6128], ["O", 0.8332, 0.0312, 0.8542], ["O", 0.9428, 0.822, 0.8277], ["O", 0.7752, 0.7134, 0.7741], ["O", 0.5705, 0.6156, 0.6776], ["O", 0.7799, 0.1949, 0.763], ["O", 0.2959, 0.4567, 0.7075], ["O", 0.1407, 0.5052, 0.76], ["Ge", 0.3933, 0.9223, 0.6161], ["O", 0.3072, 0.5742, 0.8797], ["O", 0.1049, 0.9884, 0.8538], ["O", 0.7301, 0.416, 0.6776], ["O", 0.7548, 0.0506, 0.6945], ["O", 0.6914, 0.2599, 0.4977], ["O", 0.7656, 0.5066, 0.8181], ["O", 0.6396, 0.7464, 0.4921], ["O", 0.203, 0.8824, 0.7657], ["Ge", 0.4204, 0.0851, 0.9184], ["Ge", 0.8886, 0.9348, 0.4644], ["O", 0.1736, 0.0719, 0.6958], ["Si", 0.2111, 0.8218, 0.9522], ["O", 0.3749, 0.2252, 0.6933], ["O", 0.8018, 0.1636, 0.9127], ["O", 0.2921, 0.5093, 0.9491], ["Ge", 0.1304, 0.3674, 0.7812], ["O", 0.412, 0.1947, 0.9533], ["O", 0.131, 0.6422, 0.415], ["O", 0.5211, 0.1491, 0.8877], ["O", 0.3883, 0.371, 0.0048], ["O", 0.9336, 0.504, 0.4316], ["Si", 0.2523, 0.5581, 0.7368], ["O", 0.219, 0.1946, 0.8476], ["O", 0.7442, 0.5494, 0.4828], ["O", 0.5084, 0.7244, 0.4352], ["O", 0.9977, 0.292, 0.7804], ["O", 0.5477, 0.6383, 0.559], ["Ge", 0.7335, 0.2744, 0.5455], ["O", 0.7037, 0.6336, 0.4142], ["O", 0.0139, 0.2545, 0.8736], ["O", 0.5138, 0.013, 0.6069], ["O", 0.6272, 0.901, 0.5496], ["O", 0.4081, 0.805, 0.5066], ["O", 0.6633, 0.5498, 0.8889], ["Ge", 0.5535, 0.7643, 0.6667], ["O", 0.7285, 0.9998, 0.9535], ["Ge", 0.4894, 0.504, 0.7736], ["O", 0.619, 0.018, 0.7592], ["O", 0.8475, 0.4606, 0.7484], ["O", 0.475, 0.7753, 0.8789], ["O", 0.2344, 0.2743, 0.7597], ["O", 0.7644, 0.0001, 0.6145], ["Ge", 0.822, 0.0825, 0.6516], ["O", 0.0341, 0.7515, 0.5692], ["Ge", 0.8617, 0.3423, 0.6656], ["O", 0.9899, 0.4142, 0.6515], ["Ge", 0.9921, 0.3927, 0.5446], ["Ge", 0.2915, 0.7753, 0.5376], ["O", 0.3579, 0.3562, 0.4179], ["O", 0.1106, 0.7323, 0.9683], ["O", 0.8872, 0.2777, 0.5556], ["Ge", 0.8779, 0.3079, 0.7508], ["O", 0.6324, 0.3322, 0.8552], ["O", 0.0457, 0.8654, 0.7018], ["Si", 0.2295, 0.0553, 0.8555], ["Si", 0.1422, 0.3049, 0.8625], ["Ge", 0.7612, 0.0527, 0.744], ["O", 0.319, 0.9997, 0.8248], ["O", 0.0727, 0.6458, 0.639], ["Ge", 0.3237, 0.0817, 0.6861], ["O", 0.2859, 0.8264, 0.4357], ["O", 0.5315, 0.5004, 0.4509], ["O", 0.2113, 0.6798, 0.7176], ["O", 0.6623, 0.1517, 0.5635], ["Ge", 0.7577, 0.5607, 0.7723], ["Ge", 0.9182, 0.2605, 0.9115], ["O", 0.4799, 0.9722, 0.4476], ["O", 0.5498, 0.4645, 0.6194], ["Ge", 0.5496, 0.2976, 0.8946]]}, "structure_after_r2scan": {"lattice_angstrom": [[11.361, 0.0, 0.0], [0.0, 11.361, 0.0], [0.0, 0.0, 35.785]], "sites_fractional": [["Ge", 0.0452, 0.0483, 0.399], ["Ge", 0.2523, 0.2576, 0.3894], ["Ge", 0.0181, 0.5414, 0.3931], ["Ge", 0.2287, 0.7385, 0.3956], ["Ge", 0.5169, 0.0195, 0.4017], ["Ge", 0.7399, 0.2379, 0.3881], ["Ge", 0.4581, 0.4628, 0.4053], ["Ge", 0.7637, 0.7523, 0.3925], ["Ge", 0.1213, 0.3871, 0.3564], ["Ge", 0.3838, 0.1262, 0.3571], ["Ge", 0.1285, 0.8867, 0.3587], ["Ge", 0.3754, 0.6202, 0.3627], ["Ge", 0.6146, 0.3868, 0.3603], ["Ge", 0.8856, 0.1224, 0.3555], ["Ge", 0.6266, 0.8815, 0.3606], ["Ge", 0.8841, 0.6389, 0.3511], ["Ge", 0.0023, 0.2558, 0.3167], ["Ge", 0.2557, 0.0018, 0.3176], ["Ge", 0.0094, 0.764, 0.3153], ["Ge", 0.2537, 0.5052, 0.3176], ["Ge", 0.5058, 0.2536, 0.3174], ["Ge", 0.7516, 0.9984, 0.3176], ["Ge", 0.5002, 0.7489, 0.3207], ["Ge", 0.7507, 0.5026, 0.3182], ["Ge", 0.125, 0.125, 0.2778], ["Ge", 0.375, 0.375, 0.2778], ["Ge", 0.125, 0.625, 0.2778], ["Ge", 0.375, 0.875, 0.2778], ["Ge", 0.625, 0.125, 0.2778], ["Ge", 0.875, 0.375, 0.2778], ["Ge", 0.625, 0.625, 0.2778], ["Ge", 0.875, 0.875, 0.2778], ["Ge", 0.0, 0.0, 0.2381], ["Ge", 0.25, 0.25, 0.2381], ["Ge", 0.0, 0.5, 0.2381], ["Ge", 0.25, 0.75, 0.2381], ["Ge", 0.5, 0.0, 0.2381], ["Ge", 0.75, 0.25, 0.2381], ["Ge", 0.5, 0.5, 0.2381], ["Ge", 0.75, 0.75, 0.2381], ["Ge", 0.125, 0.375, 0.1984], ["Ge", 0.375, 0.125, 0.1984], ["Ge", 0.125, 0.875, 0.1984], ["Ge", 0.375, 0.625, 0.1984], ["Ge", 0.625, 0.375, 0.1984], ["Ge", 0.875, 0.125, 0.1984], ["Ge", 0.625, 0.875, 0.1984], ["Ge", 0.875, 0.625, 0.1984], ["Ge", 0.0, 0.25, 0.1587], ["Ge", 0.25, 0.0, 0.1587], ["Ge", 0.0, 0.75, 0.1587], ["Ge", 0.25, 0.5, 0.1587], ["Ge", 0.5, 0.25, 0.1587], ["Ge", 0.75, 0.0, 0.1587], ["Ge", 0.5, 0.75, 0.1587], ["Ge", 0.75, 0.5, 0.1587], ["Ge", 0.125, 0.125, 0.1191], ["Ge", 0.375, 0.375, 0.1191], ["Ge", 0.125, 0.625, 0.1191], ["Ge", 0.375, 0.875, 0.1191], ["Ge", 0.625, 0.125, 0.1191], ["Ge", 0.875, 0.375, 0.1191], ["Ge", 0.625, 0.625, 0.1191], ["Ge", 0.875, 0.875, 0.1191], ["Ge", 0.9931, 0.0081, 0.0813], ["Ge", 0.2475, 0.2489, 0.0777], ["Ge", 0.0043, 0.4976, 0.0784], ["Ge", 0.2564, 0.7428, 0.0808], ["Ge", 0.5031, 0.9973, 0.0793], ["Ge", 0.7499, 0.2449, 0.078], ["Ge", 0.5005, 0.4953, 0.0778], ["Ge", 0.7477, 0.7489, 0.0785], ["Ge", 0.123, 0.3714, 0.0351], ["Ge", 0.3765, 0.1187, 0.0395], ["Ge", 0.119, 0.8717, 0.0503], ["Ge", 0.3742, 0.619, 0.0372], ["Ge", 0.618, 0.3607, 0.0377], ["Ge", 0.8718, 0.1194, 0.0362], ["Ge", 0.6216, 0.8736, 0.0372], ["Ge", 0.8797, 0.6253, 0.0402], ["Ge", 0.9711, 0.2696, 0.9973], ["Ge", 0.2499, 0.9718, 0.009], ["Ge", 0.9973, 0.7713, 0.0058], ["Ge", 0.2715, 0.4768, 0.9966], ["Ge", 0.4672, 0.2509, 0.9935], ["Ge", 0.7741, 0.9649, 0.9979], ["Ge", 0.4754, 0.7641, 0.9968], ["Ge", 0.7615, 0.4832, 0.0065], ["O", 0.9033, 0.9176, 0.9061], ["Ge", 0.7213, 0.1559, 0.4592], ["Ge", 0.2312, 0.4724, 0.5589], ["O", 0.7535, 0.7282, 0.5616], ["O", 0.1773, 0.968, 0.9644], ["O", 0.238, 0.6221, 0.5454], ["O", 0.1803, 0.4595, 0.6053], ["Ge", 0.3135, 0.7286, 0.8754], ["O", 0.1518, 0.1563, 0.4122], ["Ge", 0.2853, 0.8762, 0.799], ["O", 0.4456, 0.9581, 0.9367], ["O", 0.8598, 0.3754, 0.9899], ["O", 0.149, 0.8183, 0.5106], ["Ge", 0.7704, 0.0074, 0.9071], ["Ge", 0.6072, 0.4877, 0.8461], ["O", 0.1078, 0.4018, 0.8261], ["Ge", 0.5167, 0.4789, 0.5657], ["O", 0.6507, 0.9123, 0.8909], ["O", 0.5735, 0.5595, 0.7533], ["Ge", 0.6265, 0.5123, 0.6456], ["O", 0.8547, 0.8107, 0.4288], ["O", 0.9751, 0.7334, 0.7625], ["Ge", 0.4812, 0.9177, 0.7372], ["Ge", 0.6196, 0.7466, 0.5373], ["O", 0.7804, 0.2197, 0.6338], ["Ge", 0.9282, 0.9505, 0.858], ["O", 0.4283, 0.3602, 0.7578], ["O", 0.2403, 0.7972, 0.9132], ["Ge", 0.4116, 0.8241, 0.4565], ["O", 0.2555, 0.7665, 0.8322], ["Ge", 0.308, 0.3246, 0.7287], ["O", 0.5537, 0.82, 0.7074], ["O", 0.3916, 0.3881, 0.8995], ["O", 0.8685, 0.7991, 0.6305], ["O", 0.5341, 0.7457, 0.9519], ["O", 0.1251, 0.381, 0.5355], ["O", 0.2882, 0.0318, 0.6373], ["Si", 0.276, 0.4665, 0.9064], ["O", 0.3198, 0.5829, 0.7668], ["O", 0.7565, 0.0113, 0.468], ["O", 0.2994, 0.859, 0.5746], ["Ge", 0.8579, 0.8153, 0.7807], ["O", 0.1641, 0.3854, 0.8959], ["Ge", 0.012, 0.767, 0.6161], ["O", 0.4743, 0.5217, 0.8236], ["O", 0.388, 0.8009, 0.6458], ["O", 0.3666, 0.9813, 0.7123], ["O", 0.6381, 0.4006, 0.5484], ["O", 0.9484, 0.4959, 0.574], ["O", 0.6194, 0.7924, 0.6276], ["O", 0.8295, 0.9526, 0.7596], ["O", 0.3205, 0.8289, 0.9875], ["Ge", 0.6967, 0.4585, 0.9249], ["Ge", 0.0905, 0.7925, 0.7373], ["Ge", 0.0556, 0.9685, 0.6689], ["O", 0.9135, 0.4031, 0.4964], ["O", 0.5977, 0.3397, 0.9351], ["O", 0.8115, 0.2488, 0.4324], ["O", 0.9089, 0.8735, 0.5059], ["Ge", 0.5342, 0.8504, 0.9144], ["O", 0.9455, 0.0533, 0.6498], ["O", 0.8323, 0.4048, 0.9102], ["Ge", 0.6126, 0.6265, 0.4545], ["O", 0.2579, 0.0519, 0.8961], ["Ge", 0.6176, 0.0063, 0.581], ["O", 0.7465, 0.5804, 0.6235], ["O", 0.888, 0.2765, 0.7029], ["O", 0.0035, 0.2431, 0.9501], ["Ge", 0.8803, 0.5354, 0.4743], ["O", 0.7077, 0.5466, 0.9646], ["O", 0.8927, 0.8684, 0.9876], ["O", 0.9775, 0.6375, 0.4949], ["O", 0.4187, 0.8488, 0.7762], ["O", 0.377, 0.4232, 0.5528], ["Ge", 0.0328, 0.4961, 0.6155], ["O", 0.6251, 0.1381, 0.4165], ["O", 0.9966, 0.0092, 0.4442], ["Ge", 0.0079, 0.7643, 0.5203], ["O", 0.1056, 0.8783, 0.6315], ["Ge", 0.7488, 0.7285, 0.6105], ["O", 0.8112, 0.0503, 0.8579], ["O", 0.8997, 0.8336, 0.8271], ["O", 0.7429, 0.7163, 0.7713], ["O", 0.5419, 0.6061, 0.6735], ["O", 0.7401, 0.1947, 0.7574], ["O", 0.2637, 0.4581, 0.7074], ["O", 0.0977, 0.5037, 0.7567], ["Ge", 0.3662, 0.9187, 0.6144], ["O", 0.2845, 0.5808, 0.8799], ["O", 0.0758, 0.9933, 0.8517], ["O", 0.7028, 0.41, 0.6723], ["O", 0.7267, 0.0405, 0.6904], ["O", 0.6682, 0.2353, 0.4955], ["O", 0.7273, 0.5173, 0.818], ["O", 0.6213, 0.7452, 0.4889], ["O", 0.1722, 0.8856, 0.7662], ["Ge", 0.389, 0.0869, 0.918], ["Ge", 0.8812, 0.9228, 0.4609], ["O", 0.1431, 0.0691, 0.693], ["Si", 0.2049, 0.8289, 0.9544], ["O", 0.3432, 0.2223, 0.6941], ["O", 0.788, 0.1606, 0.922], ["O", 0.2571, 0.5147, 0.9492], ["Ge", 0.0894, 0.3676, 0.7792], ["O", 0.3851, 0.1913, 0.9545], ["O", 0.1245, 0.6358, 0.4136], ["O", 0.4877, 0.1527, 0.887], ["O", 0.3999, 0.3893, 0.9968], ["O", 0.9233, 0.4985, 0.4288], ["Si", 0.2144, 0.5575, 0.7365], ["O", 0.1881, 0.2024, 0.8471], ["O", 0.731, 0.5516, 0.4799], ["O", 0.4933, 0.721, 0.4321], ["O", 0.9555, 0.2943, 0.7782], ["O", 0.5257, 0.6312, 0.5544], ["Ge", 0.7082, 0.2644, 0.5426], ["O", 0.6906, 0.6301, 0.4112], ["O", 0.9829, 0.2589, 0.8736], ["O", 0.4898, 0.0072, 0.6074], ["O", 0.5914, 0.8969, 0.5473], ["O", 0.3908, 0.7966, 0.5045], ["O", 0.6307, 0.5492, 0.8907], ["Ge", 0.5231, 0.7558, 0.6644], ["O", 0.707, 0.9829, 0.9551], ["Ge", 0.4488, 0.5042, 0.7753], ["O", 0.5846, 0.0162, 0.7541], ["O", 0.7983, 0.46, 0.7469], ["O", 0.4589, 0.7753, 0.8785], ["O", 0.195, 0.2749, 0.7583], ["O", 0.7404, 0.9897, 0.6102], ["Ge", 0.7949, 0.0723, 0.6477], ["O", 0.0113, 0.745, 0.5682], ["Ge", 0.834, 0.3348, 0.6615], ["O", 0.9642, 0.3973, 0.6451], ["Ge", 0.9669, 0.3839, 0.5409], ["Ge", 0.2727, 0.7698, 0.5354], ["O", 0.3519, 0.3498, 0.4162], ["O", 0.1022, 0.741, 0.9695], ["O", 0.8614, 0.2697, 0.5533], ["Ge", 0.8378, 0.3099, 0.7477], ["O", 0.6007, 0.3365, 0.8557], ["O", 0.0136, 0.8658, 0.7023], ["Si", 0.1992, 0.0628, 0.8544], ["Si", 0.1089, 0.3121, 0.8613], ["Ge", 0.7272, 0.0505, 0.7397], ["O", 0.2894, 0.0092, 0.8233], ["O", 0.0443, 0.6325, 0.637], ["Ge", 0.2932, 0.0799, 0.6839], ["O", 0.2728, 0.824, 0.4343], ["O", 0.5201, 0.4973, 0.449], ["O", 0.1787, 0.6819, 0.7179], ["O", 0.6317, 0.1497, 0.5638], ["Ge", 0.7162, 0.5649, 0.7715], ["Ge", 0.8967, 0.2635, 0.9137], ["O", 0.4691, 0.9678, 0.4458], ["O", 0.5239, 0.4562, 0.614], ["Ge", 0.5157, 0.3005, 0.8946]]}, "definitions": "The barrier for holes is the channel's valence edge less the insulator's, and that for electrons is the insulator's conduction edge less the channel's. By our own rule, the glass's valence edge passes over one filled level for every 20 anions, which in oxides usually puts it 0.2 to 0.7 eV under the highest, and with nitrogen can put it further. Its conduction edge passes over up to as many empty levels that are spread over fewer than ten atoms.", "run_times": ["r²SCAN and HSE06 on the channel's crystal in our DFT code (8 atoms): 44 s on 16 vCPUs (Intel Xeon).", "melt, quench and vibrations of the glass with PET-MAD, 6 runs (114 atoms): 1,705 to 5,040 s each on 4 vCPUs (AMD EPYC, Intel Xeon).", "r²SCAN relaxation of the glass in our DFT code, 6 runs (114 atoms): 172 to 354 s each on 16 vCPUs (AMD EPYC, Intel Xeon).", "levels of the glass in our DFT code, once with HSE06 and twice with dielectric-dependent PBE0, 6 runs (114 atoms): 438 to 730 s each on 16 vCPUs (AMD EPYC, Intel Xeon).", "melt and quench of the insulator on the channel with PET-MAD, 10 runs (245 atoms): 631 to 1,643 s each on 16 vCPUs (AMD EPYC, Intel Xeon).", "r²SCAN relaxation of the stack in our DFT code, 10 runs (245 atoms): 333 to 1,395 s each on 16 vCPUs (AMD EPYC, Intel Xeon)."]}